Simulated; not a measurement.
{"material": "amorphous Si₁O₁.₇₁N₀.₁₉ on Ge", "family": "amorphous insulators on silicon, germanium and other cubic channels", "design": {"channel": "Ge", "host": "Si", "guest": null, "share": 0.4, "nitrogen": 0.1}, "what": "one periodic stack of amorphous Si₁O₁.₇₁N₀.₁₉ and Ge(001), with two interfaces", "formula": "Ge88N12O98Si50", "method": "A stack is periodic, with two abrupt interfaces on Ge(001), and has no native oxide, interlayer, hydrogen or fixed charge. The insulator has just enough extra anions to take the electrons of the faces' cut bonds. The insulator was melted and quenched between the faces by the learned potential PET-MAD, with every mass set to 25 u, under restraints that keep the channel whole, its back bonds free of anions, the anions apart and the film unpolarised. Then r²SCAN relaxed it for up to about eight steps at one k-point, with the channel's inner planes held, and lined up the two sides by the potentials at their atoms. The insulator's edges are medians over 6 cells of the glass alone, which PET-MAD quenched and r²SCAN relaxed. They are from PBE0 with 1/ε∞ of exact exchange, in one snapshot of PET-MAD's zero-point and 300 K vibrations. The channel's edges are HSE06's at r²SCAN's lattice, with the valence edge raised as spin–orbit coupling raises r²SCAN's. The code is our DFT code, but for the channel's lattice and spin–orbit shift and the glass's ε∞, which are VASP's.", "check_against_measurements": {"summary": "This method failed its check, against internal photoemission from one group on 12 channels and photoemission from seven groups on silicon. Between channels, a change in the insulator's conduction edge over the channel's valence edge was 0.68 eV off (root mean square), where 0.5 was allowed and predicting no change gives 0.70. A change of insulator was 0.69 eV off for electrons, against 0.64, and 0.87 for holes, against 0.92. Without silica, both were about twice as far off as predicting no change. Against internal photoemission, the conduction edges of insulators other than silica lay 0.5 eV too low on silicon, on average, and 0.5 eV too high on germanium. Barriers for holes were 0.7 eV too high on average, and Al₂O₃'s and HfO₂'s on silicon 0.9 to 2.3 eV too high. Nine of the alloy channels weren't compared, SiGe among them. The channel's gap, which the barrier for electrons subtracts, is unchecked, as are the density, the permittivity and the bonds.", "properties": {}}, "caveats": ["The potential feels no long-range field, and it sets where the ions near the interface end up, and so the interface's dipole. Melting eight pairs again in r²SCAN moved their mean barriers by up to 0.7 eV, and the standard errors leave that out.", "A stack has a gap if r²SCAN gives it over 0.3 eV at its one k-point. The others are averaged in, and the mean is unsound if they are the majority.", "By our own rule, a cell is partly crystallised if its cations' strongest Bragg peak is over half a perfect crystal's. Glassy ones have 0.15 to 0.4 of it, and some lie between.", "The hybrid's gaps of these glasses can miss those of real films by about 2 eV either way. Silica's is 9.9 eV against a measured 8.9 (Afanas'ev and Stesmans, 2000)."], "this_stack": {"electron_barrier_ev": 4.393, "hole_barrier_ev": 3.535, "r2scan_gap_at_one_k_point_ev": 0.363}, "mean_of_all_stacks": {"electron_barrier_ev": null, "hole_barrier_ev": null, "percent_with_a_gap": 40.0}, "partly_crystallised": false, "strongest_bragg_peak_of_the_cations": 0.173, "mean_atom_of_the_channel_faces": {"bonds_to_insulator_anions": 1.812, "bonds_to_insulator_cations": 0.062, "bonds_along_the_face": 0.375, "share_with_under_four_bonds": 0.0}, "largest_force_left_ev_angstrom": 0.124, "quench_ps": 13.8, "structure_from_learned_potential": {"lattice_angstrom": [[11.361, 0.0, 0.0], [0.0, 11.361, 0.0], [0.0, 0.0, 31.475]], "sites_fractional": [["Ge", 0.0057, 0.0126, 0.4489], ["Ge", 0.2276, 0.2089, 0.4467], ["Ge", 0.957, 0.5585, 0.4722], ["Ge", 0.2551, 0.769, 0.4462], ["Ge", 0.5547, 0.0457, 0.4461], ["Ge", 0.7041, 0.2317, 0.4635], ["Ge", 0.5378, 0.5769, 0.4489], ["Ge", 0.707, 0.7277, 0.4384], ["Ge", 0.1202, 0.3756, 0.4195], ["Ge", 0.3783, 0.1108, 0.4047], ["Ge", 0.1108, 0.8729, 0.4032], ["Ge", 0.3736, 0.6329, 0.4034], ["Ge", 0.6034, 0.378, 0.413], ["Ge", 0.8585, 0.1357, 0.412], ["Ge", 0.6139, 0.8831, 0.3996], ["Ge", 0.8598, 0.6097, 0.4045], ["Ge", 0.9941, 0.2568, 0.3664], ["Ge", 0.2459, 0.9935, 0.3602], ["Ge", 0.9903, 0.7407, 0.3614], ["Ge", 0.2436, 0.4964, 0.3653], ["Ge", 0.492, 0.2507, 0.3619], ["Ge", 0.7536, 0.0042, 0.3611], ["Ge", 0.4949, 0.7521, 0.3573], ["Ge", 0.7375, 0.4838, 0.3615], ["Ge", 0.125, 0.125, 0.3158], ["Ge", 0.375, 0.375, 0.3158], ["Ge", 0.125, 0.625, 0.3158], ["Ge", 0.375, 0.875, 0.3158], ["Ge", 0.625, 0.125, 0.3158], ["Ge", 0.875, 0.375, 0.3158], ["Ge", 0.625, 0.625, 0.3158], ["Ge", 0.875, 0.875, 0.3158], ["Ge", 0.0, 0.0, 0.2707], ["Ge", 0.25, 0.25, 0.2707], ["Ge", 0.0, 0.5, 0.2707], ["Ge", 0.25, 0.75, 0.2707], ["Ge", 0.5, 0.0, 0.2707], ["Ge", 0.75, 0.25, 0.2707], ["Ge", 0.5, 0.5, 0.2707], ["Ge", 0.75, 0.75, 0.2707], ["Ge", 0.125, 0.375, 0.2256], ["Ge", 0.375, 0.125, 0.2256], ["Ge", 0.125, 0.875, 0.2256], ["Ge", 0.375, 0.625, 0.2256], ["Ge", 0.625, 0.375, 0.2256], ["Ge", 0.875, 0.125, 0.2256], ["Ge", 0.625, 0.875, 0.2256], ["Ge", 0.875, 0.625, 0.2256], ["Ge", 0.0, 0.25, 0.1805], ["Ge", 0.25, 0.0, 0.1805], ["Ge", 0.0, 0.75, 0.1805], ["Ge", 0.25, 0.5, 0.1805], ["Ge", 0.5, 0.25, 0.1805], ["Ge", 0.75, 0.0, 0.1805], ["Ge", 0.5, 0.75, 0.1805], ["Ge", 0.75, 0.5, 0.1805], ["Ge", 0.125, 0.125, 0.1354], ["Ge", 0.375, 0.375, 0.1354], ["Ge", 0.125, 0.625, 0.1354], ["Ge", 0.375, 0.875, 0.1354], ["Ge", 0.625, 0.125, 0.1354], ["Ge", 0.875, 0.375, 0.1354], ["Ge", 0.625, 0.625, 0.1354], ["Ge", 0.875, 0.875, 0.1354], ["Ge", 0.0083, 0.9976, 0.0901], ["Ge", 0.2567, 0.2415, 0.0889], ["Ge", 0.0023, 0.5029, 0.0879], ["Ge", 0.2541, 0.7439, 0.0888], ["Ge", 0.5049, 0.0007, 0.0867], ["Ge", 0.7547, 0.2433, 0.0879], ["Ge", 0.5023, 0.496, 0.0929], ["Ge", 0.7546, 0.7537, 0.09], ["Ge", 0.1279, 0.3665, 0.0466], ["Ge", 0.3881, 0.1269, 0.0388], ["Ge", 0.1377, 0.8751, 0.0436], ["Ge", 0.3823, 0.6148, 0.0469], ["Ge", 0.6237, 0.3747, 0.0476], ["Ge", 0.8907, 0.1224, 0.0421], ["Ge", 0.639, 0.8804, 0.0418], ["Ge", 0.8941, 0.6507, 0.0431], ["Ge", 0.0351, 0.2299, 0.9939], ["Ge", 0.2481, 0.007, 0.9951], ["Ge", 0.9686, 0.8395, 0.9966], ["Ge", 0.2716, 0.4695, 0.0035], ["Ge", 0.4845, 0.2877, 0.994], ["Ge", 0.7816, 0.9809, 0.9899], ["Ge", 0.5353, 0.7177, 0.0063], ["Ge", 0.7437, 0.5252, 0.0136], ["Si", 0.5681, 0.104, 0.5372], ["O", 0.1412, 0.5642, 0.7334], ["Si", 0.5033, 0.4749, 0.7061], ["O", 0.3194, 0.0468, 0.8582], ["O", 0.6257, 0.8898, 0.8677], ["Si", 0.0831, 0.5293, 0.8457], ["O", 0.3755, 0.7307, 0.6461], ["O", 0.6153, 0.731, 0.6345], ["N", 0.5238, 0.997, 0.5016], ["Si", 0.7518, 0.6953, 0.6447], ["Si", 0.7632, 0.9151, 0.6854], ["Si", 0.3127, 0.9235, 0.7392], ["Si", 0.441, 0.7007, 0.9149], ["O", 0.1668, 0.5422, 0.9709], ["Si", 0.4896, 0.4309, 0.8381], ["O", 0.1228, 0.7517, 0.7824], ["N", 0.8881, 0.7568, 0.5497], ["N", 0.4612, 0.9166, 0.7275], ["O", 0.1797, 0.124, 0.6552], ["O", 0.9861, 0.7156, 0.471], ["Si", 0.0589, 0.6192, 0.6966], ["O", 0.6234, 0.4676, 0.8513], ["O", 0.2483, 0.2274, 0.575], ["N", 0.3699, 0.3819, 0.9688], ["O", 0.4613, 0.1992, 0.543], ["O", 0.8417, 1.0, 0.7154], ["Si", 0.2795, 0.1609, 0.6206], ["O", 0.1729, 0.8752, 0.6337], ["O", 0.0109, 0.8872, 0.9439], ["Si", 0.6023, 0.0901, 0.6328], ["Si", 0.494, 0.6556, 0.6318], ["Si", 0.7038, 0.4317, 0.5308], ["O", 0.2981, 0.0296, 0.6], ["O", 0.3322, 0.6753, 0.7636], ["O", 0.0102, 0.159, 0.7126], ["O", 0.1241, 0.5948, 0.889], ["Si", 0.3857, 0.9405, 0.5068], ["O", 0.3686, 0.8006, 0.8888], ["O", 0.768, 0.5495, 0.9056], ["Si", 0.3558, 0.0635, 0.9074], ["Si", 0.4511, 0.0624, 0.7118], ["O", 0.1653, 0.3319, 0.6904], ["Si", 0.9827, 0.0939, 0.8372], ["O", 0.3461, 0.465, 0.5508], ["O", 0.738, 0.1313, 0.9768], ["O", 0.1566, 0.8735, 0.5538], ["O", 0.7498, 0.3674, 0.5729], ["O", 0.4904, 0.0221, 0.9135], ["Si", 0.9512, 0.0548, 0.7422], ["O", 0.6468, 0.2253, 0.631], ["Si", 0.3278, 0.335, 0.9167], ["Si", 0.8829, 0.7133, 0.8368], ["Si", 0.8304, 0.4345, 0.9262], ["O", 0.2353, 0.6564, 0.5761], ["Si", 0.6178, 0.0857, 0.7896], ["N", 0.8278, 0.5985, 0.6111], ["O", 0.5487, 0.0908, 0.8349], ["O", 0.5586, 0.6554, 0.8929], ["O", 0.7599, 0.5941, 0.683], ["O", 0.3467, 0.5922, 0.9205], ["O", 0.0273, 0.2613, 0.6309], ["O", 0.0041, 0.2712, 0.5446], ["O", 0.0194, 0.2349, 0.9399], ["O", 0.6756, 0.8315, 0.7131], ["O", 0.0601, 0.0611, 0.5858], ["O", 0.1137, 0.0579, 0.8214], ["Si", 0.3221, 0.1889, 0.5329], ["Si", 0.5815, 0.8603, 0.7502], ["Si", 0.2427, 0.7639, 0.5426], ["O", 0.1494, 0.6693, 0.6615], ["Si", 0.221, 0.9731, 0.832], ["Si", 0.7665, 0.284, 0.6133], ["O", 0.9804, 0.7244, 0.7183], ["O", 0.1407, 0.1175, 0.003], ["O", 0.5633, 0.2512, 0.9477], ["N", 0.2686, 0.976, 0.9384], ["O", 0.0754, 0.3907, 0.8466], ["Si", 0.2424, 0.5126, 0.5814], ["N", 0.0649, 0.434, 0.4719], ["O", 0.2454, 0.8312, 0.7088], ["O", 0.9607, 0.5953, 0.831], ["O", 0.9049, 0.7996, 0.7956], ["Si", 0.5914, 0.0254, 0.8778], ["O", 0.7219, 0.5742, 0.5338], ["O", 0.7734, 0.8153, 0.4775], ["Si", 0.8479, 0.6196, 0.5576], ["O", 0.3685, 0.4267, 0.7052], ["N", 0.6638, 0.9418, 0.7865], ["O", 0.3437, 0.1951, 0.9226], ["O", 0.638, 0.6132, 0.9859], ["O", 0.2801, 0.9226, 0.789], ["O", 0.9604, 0.9389, 0.4949], ["Si", 0.9092, 0.8993, 0.9067], ["Si", 0.8484, 0.5093, 0.6547], ["O", 0.6819, 0.1683, 0.5163], ["O", 0.1096, 0.1194, 0.4652], ["O", 0.5864, 0.0471, 0.5839], ["O", 0.3512, 0.2651, 0.6451], ["O", 0.3507, 0.8892, 0.4597], ["N", 0.7322, 0.6964, 0.8374], ["Si", 0.2055, 0.6132, 0.929], ["Si", 0.6711, 0.5913, 0.8713], ["N", 0.5276, 0.1393, 0.748], ["Si", 0.0887, 0.2188, 0.6753], ["Si", 0.0492, 0.3192, 0.8934], ["O", 0.6944, 0.0061, 0.6555], ["O", 0.4892, 0.612, 0.5828], ["O", 0.1947, 0.7519, 0.9414], ["Si", 0.2426, 0.7765, 0.6608], ["O", 0.8509, 0.1757, 0.5976], ["Si", 0.2856, 0.3778, 0.6677], ["O", 0.7912, 0.9215, 0.9363], ["O", 0.8228, 0.8171, 0.6547], ["O", 0.5879, 0.3636, 0.7194], ["Si", 0.1667, 0.9639, 0.5937], ["Si", 0.0082, 0.8052, 0.7598], ["O", 0.9169, 0.0996, 0.79], ["Si", 0.4605, 0.6387, 0.7811], ["O", 0.8334, 0.4484, 0.9775], ["O", 0.468, 0.6056, 0.4986], ["O", 0.4111, 0.3789, 0.8771], ["O", 0.2996, 0.0531, 0.5167], ["O", 0.6904, 0.2147, 0.7856], ["O", 0.561, 0.4211, 0.532], ["O", 0.9788, 0.518, 0.6755], ["O", 0.4369, 0.5564, 0.8219], ["O", 0.0369, 0.9402, 0.7467], ["O", 0.2147, 0.7095, 0.4959], ["O", 0.6942, 0.1086, 0.8958], ["Si", 0.2442, 0.8509, 0.9095], ["O", 0.1916, 0.5537, 0.8135], ["O", 0.1895, 0.3528, 0.9101], ["Si", 0.0355, 0.4057, 0.5285], ["O", 0.483, 0.0833, 0.6617], ["O", 0.9129, 0.7747, 0.8819], ["O", 0.3078, 0.0601, 0.7204], ["O", 0.2643, 0.4755, 0.6305], ["O", 0.1706, 0.8759, 0.866], ["O", 0.8153, 0.3715, 0.6503], ["O", 0.5247, 0.57, 0.7428], ["O", 0.2826, 0.2729, 0.4939], ["O", 0.9255, 0.9952, 0.8691], ["O", 0.7557, 0.3712, 0.4874], ["Si", 0.6466, 0.8202, 0.8233], ["Si", 0.5771, 0.2786, 0.761], ["Si", 0.6922, 0.2008, 0.9346], ["O", 0.9608, 0.4277, 0.9089], ["O", 0.764, 0.3119, 0.9171], ["Si", 0.9039, 0.8064, 0.5014], ["O", 0.4973, 0.3441, 0.7972], ["O", 0.1273, 0.4502, 0.5638], ["O", 0.3708, 0.832, 0.5401], ["O", 0.9902, 0.2093, 0.8653], ["Si", 0.9915, 0.1885, 0.5879], ["N", 0.9317, 0.5157, 0.5282], ["Si", 0.1989, 0.6348, 0.7728], ["N", 0.5436, 0.7605, 0.7892], ["O", 0.4683, 0.7666, 0.9595], ["O", 0.5177, 0.5373, 0.6602], ["Si", 0.4709, 0.5277, 0.542]]}, "structure_after_r2scan": {"lattice_angstrom": [[11.361, 0.0, 0.0], [0.0, 11.361, 0.0], [0.0, 0.0, 31.475]], "sites_fractional": [["Ge", 0.0158, 0.0026, 0.4523], ["Ge", 0.2323, 0.2033, 0.4488], ["Ge", 0.966, 0.5547, 0.4725], ["Ge", 0.2579, 0.7519, 0.4474], ["Ge", 0.5487, 0.031, 0.4479], ["Ge", 0.7109, 0.1777, 0.4699], ["Ge", 0.5486, 0.5847, 0.4525], ["Ge", 0.7179, 0.7318, 0.4374], ["Ge", 0.1271, 0.3684, 0.4207], ["Ge", 0.3801, 0.1077, 0.4063], ["Ge", 0.1172, 0.8643, 0.4049], ["Ge", 0.3804, 0.6221, 0.4033], ["Ge", 0.5988, 0.4008, 0.4098], ["Ge", 0.8678, 0.1238, 0.4132], ["Ge", 0.6175, 0.8806, 0.3988], ["Ge", 0.8662, 0.6066, 0.4052], ["Ge", 0.9961, 0.256, 0.3672], ["Ge", 0.247, 0.9911, 0.3607], ["Ge", 0.9915, 0.7407, 0.3612], ["Ge", 0.2438, 0.4926, 0.3648], ["Ge", 0.4953, 0.2487, 0.3634], ["Ge", 0.7549, 0.0037, 0.3606], ["Ge", 0.4941, 0.7507, 0.3575], ["Ge", 0.7409, 0.4889, 0.3601], ["Ge", 0.125, 0.125, 0.3158], ["Ge", 0.375, 0.375, 0.3158], ["Ge", 0.125, 0.625, 0.3158], ["Ge", 0.375, 0.875, 0.3158], ["Ge", 0.625, 0.125, 0.3158], ["Ge", 0.875, 0.375, 0.3158], ["Ge", 0.625, 0.625, 0.3158], ["Ge", 0.875, 0.875, 0.3158], ["Ge", 0.0, 0.0, 0.2707], ["Ge", 0.25, 0.25, 0.2707], ["Ge", 0.0, 0.5, 0.2707], ["Ge", 0.25, 0.75, 0.2707], ["Ge", 0.5, 0.0, 0.2707], ["Ge", 0.75, 0.25, 0.2707], ["Ge", 0.5, 0.5, 0.2707], ["Ge", 0.75, 0.75, 0.2707], ["Ge", 0.125, 0.375, 0.2256], ["Ge", 0.375, 0.125, 0.2256], ["Ge", 0.125, 0.875, 0.2256], ["Ge", 0.375, 0.625, 0.2256], ["Ge", 0.625, 0.375, 0.2256], ["Ge", 0.875, 0.125, 0.2256], ["Ge", 0.625, 0.875, 0.2256], ["Ge", 0.875, 0.625, 0.2256], ["Ge", 0.0, 0.25, 0.1805], ["Ge", 0.25, 0.0, 0.1805], ["Ge", 0.0, 0.75, 0.1805], ["Ge", 0.25, 0.5, 0.1805], ["Ge", 0.5, 0.25, 0.1805], ["Ge", 0.75, 0.0, 0.1805], ["Ge", 0.5, 0.75, 0.1805], ["Ge", 0.75, 0.5, 0.1805], ["Ge", 0.125, 0.125, 0.1354], ["Ge", 0.375, 0.375, 0.1354], ["Ge", 0.125, 0.625, 0.1354], ["Ge", 0.375, 0.875, 0.1354], ["Ge", 0.625, 0.125, 0.1354], ["Ge", 0.875, 0.375, 0.1354], ["Ge", 0.625, 0.625, 0.1354], ["Ge", 0.875, 0.875, 0.1354], ["Ge", 0.9987, 0.0021, 0.0868], ["Ge", 0.2563, 0.2401, 0.0901], ["Ge", 0.0059, 0.5012, 0.0879], ["Ge", 0.2538, 0.7428, 0.0894], ["Ge", 0.5051, 0.9999, 0.0876], ["Ge", 0.748, 0.2498, 0.089], ["Ge", 0.4993, 0.4993, 0.0935], ["Ge", 0.7563, 0.7518, 0.091], ["Ge", 0.1376, 0.3694, 0.046], ["Ge", 0.3853, 0.1247, 0.0408], ["Ge", 0.1421, 0.879, 0.045], ["Ge", 0.3818, 0.6156, 0.0458], ["Ge", 0.6224, 0.3815, 0.0486], ["Ge", 0.8851, 0.1531, 0.0378], ["Ge", 0.6365, 0.8739, 0.0427], ["Ge", 0.8972, 0.6498, 0.0443], ["Ge", 0.0497, 0.233, 0.9936], ["Ge", 0.2509, 0.0057, 0.9957], ["Ge", 0.9832, 0.8279, 0.9981], ["Ge", 0.2831, 0.4654, 0.0022], ["Ge", 0.4881, 0.2786, 0.9994], ["Ge", 0.7913, 0.9296, 0.9888], ["Ge", 0.5376, 0.713, 0.0066], ["Ge", 0.7489, 0.5259, 0.0147], ["Si", 0.5777, 0.0682, 0.5408], ["O", 0.144, 0.5482, 0.7323], ["Si", 0.5067, 0.4594, 0.7072], ["O", 0.3297, 0.0364, 0.859], ["O", 0.6395, 0.8765, 0.8693], ["Si", 0.0901, 0.5127, 0.8447], ["O", 0.3777, 0.7176, 0.6476], ["O", 0.6148, 0.7169, 0.6346], ["N", 0.5298, 0.9696, 0.503], ["Si", 0.751, 0.6782, 0.6432], ["Si", 0.7685, 0.8945, 0.687], ["Si", 0.3166, 0.9104, 0.7405], ["Si", 0.447, 0.6921, 0.9148], ["O", 0.1736, 0.5284, 0.969], ["Si", 0.4962, 0.4173, 0.8388], ["O", 0.129, 0.7327, 0.7828], ["N", 0.8637, 0.7402, 0.5455], ["N", 0.4654, 0.9024, 0.7298], ["O", 0.1863, 0.1082, 0.6559], ["O", 0.9922, 0.7118, 0.4726], ["Si", 0.0608, 0.6047, 0.6958], ["O", 0.629, 0.4539, 0.853], ["O", 0.2621, 0.2117, 0.5753], ["N", 0.3803, 0.3704, 0.9688], ["O", 0.4767, 0.1709, 0.5439], ["O", 0.852, 0.9736, 0.7172], ["Si", 0.2865, 0.1458, 0.6214], ["O", 0.1765, 0.8639, 0.635], ["O", 0.0162, 0.8762, 0.9444], ["Si", 0.6073, 0.0696, 0.635], ["Si", 0.4939, 0.6408, 0.6329], ["Si", 0.6883, 0.4033, 0.5292], ["O", 0.3059, 0.0138, 0.6012], ["O", 0.3382, 0.6577, 0.7634], ["O", 0.0144, 0.14, 0.7125], ["O", 0.1331, 0.5805, 0.8875], ["Si", 0.3894, 0.9196, 0.5078], ["O", 0.3727, 0.791, 0.8891], ["O", 0.7682, 0.5313, 0.9085], ["Si", 0.368, 0.0509, 0.9082], ["Si", 0.4567, 0.0486, 0.7148], ["O", 0.1693, 0.3145, 0.6919], ["Si", 0.9874, 0.0793, 0.8379], ["O", 0.3362, 0.4542, 0.5508], ["O", 0.7906, 0.0993, 0.9857], ["O", 0.1599, 0.8578, 0.555], ["O", 0.7536, 0.3385, 0.5675], ["O", 0.5003, 0.0044, 0.9144], ["Si", 0.9592, 0.0358, 0.7428], ["O", 0.6523, 0.2037, 0.6281], ["Si", 0.3356, 0.3205, 0.9174], ["Si", 0.8908, 0.6954, 0.8363], ["Si", 0.8366, 0.4216, 0.9302], ["O", 0.2329, 0.6431, 0.5785], ["Si", 0.6304, 0.0741, 0.7918], ["N", 0.8214, 0.5814, 0.6082], ["O", 0.5819, 0.0878, 0.8405], ["O", 0.5643, 0.6454, 0.8929], ["O", 0.7625, 0.5764, 0.6812], ["O", 0.3537, 0.5832, 0.9212], ["O", 0.0352, 0.2463, 0.631], ["O", 0.0096, 0.2592, 0.5443], ["O", 0.024, 0.2229, 0.9403], ["O", 0.6799, 0.8136, 0.7151], ["O", 0.0702, 0.0492, 0.5853], ["O", 0.1214, 0.0507, 0.8236], ["Si", 0.3363, 0.1691, 0.5338], ["Si", 0.5859, 0.8454, 0.752], ["Si", 0.2441, 0.747, 0.5439], ["O", 0.152, 0.6575, 0.6617], ["Si", 0.2284, 0.9643, 0.8332], ["Si", 0.7713, 0.2635, 0.6103], ["O", 0.9845, 0.7098, 0.7186], ["O", 0.131, 0.1031, 0.0027], ["O", 0.5858, 0.2005, 0.9656], ["N", 0.2764, 0.9674, 0.9395], ["O", 0.0817, 0.3742, 0.8477], ["Si", 0.2371, 0.4994, 0.5836], ["N", 0.0725, 0.4276, 0.4725], ["O", 0.2493, 0.818, 0.7101], ["O", 0.9664, 0.576, 0.8303], ["O", 0.9115, 0.7833, 0.7957], ["Si", 0.6096, 0.0111, 0.8823], ["O", 0.7147, 0.5442, 0.5295], ["O", 0.789, 0.8321, 0.471], ["Si", 0.8368, 0.6012, 0.5542], ["O", 0.3716, 0.4118, 0.7067], ["N", 0.6674, 0.9278, 0.7882], ["O", 0.3653, 0.183, 0.9244], ["O", 0.6437, 0.6124, 0.9863], ["O", 0.2837, 0.9092, 0.7905], ["O", 0.9716, 0.932, 0.4994], ["Si", 0.9178, 0.8779, 0.9059], ["Si", 0.85, 0.4938, 0.6517], ["O", 0.7019, 0.1217, 0.523], ["O", 0.1155, 0.1136, 0.4681], ["O", 0.5872, 0.0134, 0.588], ["O", 0.3563, 0.2505, 0.6465], ["O", 0.3547, 0.8707, 0.4606], ["N", 0.7404, 0.6811, 0.8391], ["Si", 0.2117, 0.6031, 0.9279], ["Si", 0.677, 0.5776, 0.8728], ["N", 0.5321, 0.1239, 0.7519], ["Si", 0.0939, 0.2019, 0.6757], ["Si", 0.0529, 0.304, 0.8936], ["O", 0.7013, 0.9933, 0.66], ["O", 0.4853, 0.5954, 0.5844], ["O", 0.1984, 0.7409, 0.9413], ["Si", 0.2453, 0.7645, 0.662], ["O", 0.8602, 0.157, 0.5972], ["Si", 0.2889, 0.362, 0.6691], ["O", 0.7946, 0.8833, 0.9347], ["O", 0.8236, 0.7986, 0.6544], ["O", 0.5917, 0.3472, 0.7195], ["Si", 0.1739, 0.95, 0.5943], ["Si", 0.0156, 0.7888, 0.7602], ["O", 0.923, 0.0811, 0.7906], ["Si", 0.4663, 0.6236, 0.7819], ["O", 0.8468, 0.4497, 0.9805], ["O", 0.4686, 0.5867, 0.5003], ["O", 0.418, 0.3656, 0.8779], ["O", 0.307, 0.0349, 0.5173], ["O", 0.702, 0.2026, 0.7842], ["O", 0.5486, 0.3982, 0.5381], ["O", 0.9804, 0.5062, 0.6729], ["O", 0.4416, 0.5417, 0.8229], ["O", 0.0481, 0.9243, 0.7487], ["O", 0.218, 0.6917, 0.4972], ["O", 0.7104, 0.0818, 0.9084], ["Si", 0.2494, 0.842, 0.9104], ["O", 0.1973, 0.5325, 0.8119], ["O", 0.1965, 0.3308, 0.9109], ["Si", 0.036, 0.3957, 0.5285], ["O", 0.49, 0.0713, 0.6649], ["O", 0.9294, 0.7548, 0.8812], ["O", 0.313, 0.0474, 0.7224], ["O", 0.2643, 0.4595, 0.632], ["O", 0.1757, 0.869, 0.8674], ["O", 0.8187, 0.3557, 0.646], ["O", 0.5314, 0.553, 0.7442], ["O", 0.3013, 0.2567, 0.4953], ["O", 0.9293, 0.9786, 0.8696], ["O", 0.7138, 0.3346, 0.483], ["Si", 0.6543, 0.8057, 0.8247], ["Si", 0.5845, 0.2638, 0.7616], ["Si", 0.714, 0.1751, 0.9463], ["O", 0.963, 0.4122, 0.9095], ["O", 0.7696, 0.2946, 0.9293], ["Si", 0.9052, 0.802, 0.5017], ["O", 0.5072, 0.3297, 0.7984], ["O", 0.1185, 0.4413, 0.5668], ["O", 0.3732, 0.8125, 0.5415], ["O", 0.9883, 0.1947, 0.8664], ["Si", 0.9998, 0.1752, 0.5875], ["N", 0.9291, 0.5026, 0.5261], ["Si", 0.2046, 0.6163, 0.7718], ["N", 0.5497, 0.7449, 0.7913], ["O", 0.4742, 0.7601, 0.959], ["O", 0.5193, 0.5234, 0.6616], ["Si", 0.4643, 0.5106, 0.5441]]}, "definitions": "The barrier for holes is the channel's valence edge less the insulator's, and that for electrons is the insulator's conduction edge less the channel's. By our own rule, the glass's valence edge passes over one filled level for every 20 anions, which in oxides usually puts it 0.2 to 0.7 eV under the highest, and with nitrogen can put it further. Its conduction edge passes over up to as many empty levels that are spread over fewer than ten atoms.", "notes_on_the_results": {"why_null": "Most of this design's stacks have no gap, so charge can cross their interfaces and pin the line-up. The mean barriers are left null, as are those of each stack with no gap."}, "run_times": ["r²SCAN and HSE06 on the channel's crystal in our DFT code (8 atoms): 44 s on 16 vCPUs (Intel Xeon).", "melt, quench and vibrations of the glass with PET-MAD, 6 runs (119 atoms): 1,652 to 2,579 s each on 4 vCPUs (AMD EPYC).", "r²SCAN relaxation of the glass in our DFT code, 6 runs (119 atoms): 101 to 241 s each on 16 vCPUs (AMD EPYC, Intel Xeon).", "levels of the glass in our DFT code, once with HSE06 and twice with dielectric-dependent PBE0, 6 runs (119 atoms): 208 to 285 s each on 16 vCPUs (AMD EPYC).", "melt and quench of the insulator on the channel with PET-MAD, 10 runs (248 atoms): 564 to 1,825 s each on 16 vCPUs (AMD EPYC, Intel Xeon).", "r²SCAN relaxation of the stack in our DFT code, 10 runs (248 atoms): 279 to 970 s each on 16 vCPUs (AMD EPYC, Intel Xeon)."]}